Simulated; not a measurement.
{"step": "Al(acac)(CH3)2* → Al(CH3)2* + acac*", "abbreviations": {"acac": "acetylacetonate, C5H7O2"}, "face": "RuAl(110)", "about": "Part of a network of reactions for the thermal atomic layer deposition of RuAl on itself. The slab was cut from the crystal at rev-vdW-DF2's lattice (a = 2.993 Å), and is 6.3 Å thick, with its lowest 50% of atoms held and Al and Ru outermost. In rev-vdW-DF2 its surface energy is 42% above that of the lowest face that was tried, (100), at chemical potentials midway between those of the film's equilibria with its two neighbouring solids. In rev-vdW-DF2's tests of this slab with Cl, CO and an adatom, a finer k-mesh than the energies' moved an energy of adsorption by up to 0.007 eV (0.4%), a wider cell (where the site was the same) by 0.01 eV (0.6%), and more held layers by 0.05 eV (2.7%), where the percentages are of those energies' mean size. The clean slab has no moment in rev-vdW-DF2, but r²SCAN+rVV10 has a magnetic state that is 1 meV an atom lower, which isn't used.", "method": "Plane-wave PAW DFT in our DFT code. rev-vdW-DF2 made the structures and vibrations, from starts that learned potentials proposed, and r²SCAN+rVV10, optB88-vdW and RPBE are single points on those structures. optB88-vdW is close kin to rev-vdW-DF2, so their agreement shows little, and RPBE has no dispersion, so it binds large fragments too weakly. A star marks what is adsorbed. Each fragment is alone in its cell on a clean face, where a film that grows is crowded and rough. Energies are electronic, with no zero-point energy unless they say so. The slab is Al56Ru56, with its lowest 56 atoms held, in a cell of 1.77 nm² by 25 Å, with a dipole correction. Its k-mesh is 2×2 shifted for structures and 3×3 shifted for energies, which are extrapolated from a Gaussian smearing of 0.2 eV. Each energy had a search for lower electronic states. rev-vdW-DF2's also tested for a magnet, and the other methods have spin only where it found one. Wavenumbers are with the slab held still, so by the reduced mass the stretch of a bond to one of its atoms is too low, by up to about half where that atom is much the lighter. Reactants and products are each at their lowest found, and apart, from runs that aren't among those timed here. Free molecules and solids were relaxed in rev-vdW-DF2 too, in cells and meshes of their own, and each method has one cutoff for them and the slab. Atoms count as bonded within 1.22 times the sum of their covalent radii plus 0.1 Å, and hollows of different stacking aren't told apart.", "search": "The learned potential PET-MAD began 64 scans, and refined the lowest. Another learned potential climbed from 32 copies of the lowest tops. A second search began from a low pose of Al(acac)(CH3)2* that DFT had relaxed. DFT tried 4 of the lowest paths, and a lower one may exist. Moves between sites and conformers are taken to be faster than the step. One calculator jumped between all these structures, which is the likely cause of any warning on its trajectory's energy.", "known_errors": ["Against 15 barriers of small molecules on Ru, Rh, Ir and NiAl, derived from measurements (three are those of functionals that match molecular beams, one of them RPBE), the mean absolute error was 0.41 eV (46% of the mean size) in rev-vdW-DF2, 0.50 (55%) in r²SCAN+rVV10, 0.35 (39%) in optB88-vdW and 0.16 (18%) in RPBE. On average rev-vdW-DF2 put the 7 from the gas 0.56 eV (77%) too low, the 5 splittings on the surface 0.29 eV (31%) too low and the 3 recombinations 0.28 eV (22%) too high. In rev-vdW-DF2, 29 differences between them of over 0.2 eV (0.87 on average) were 58% off, and 86% had the right sign. So rev-vdW-DF2 missed our pass mark (0.2 eV and 25%, with differences under 50% off and 85% right in sign). RPBE met it. Trends between faces are barely tested. No measured case had a halogen, a precursor or a large ligand, or was on Mo or a silicide.", "In all 26 whole reactions that were checked against tabulated enthalpies (of metal halides, carbonyls and RuO₄), all four methods put the way from the gaseous precursor to the film too far uphill, by a mean 1.6 to 1.9 eV a molecule (47% to 57% of the mean size). Their spread doesn't show this error, and how it's shared among the steps is unknown.", "A random 162 steps were searched again on PET-MAD alone, about three times as hard and from another seed. In rev-vdW-DF2 its top was over 0.1 eV lower (about 14% of a typical barrier) in 24, and that much higher in 11. Only 10 of the lower ones were converged saddles that lead to the products, and those were at most 0.5 eV lower.", "As a test of the program alone, VASP made r²SCAN+rVV10 single points on the same structures for 1099 steps of smaller fragments without spin. Its barriers differed from our DFT code's by a mean 0.004 eV (0.6% of their mean size), and by at most 0.03."], "outcome": "The top is a saddle that was converged on DFT's forces, with a negative curvature along its mode. DFT relaxations from its two sides gave the structures before and after it. Those could stop at 0.05 eV/Å, so either may be a shelf and no true minimum.", "top_above_the_reactants_eV": {"r²SCAN+rVV10": 1.31, "optB88-vdW": 1.33, "RPBE": 1.14}, "top_above_the_free_molecule_eV": {"r²SCAN+rVV10": -1.37, "optB88-vdW": -0.95, "RPBE": 1.19, "signs": "differ, but only by RPBE's"}, "reaction_energy_eV": {"rev-vdW-DF2": 0.64, "r²SCAN+rVV10": 0.58, "optB88-vdW": 0.69, "RPBE": 0.4, "range": "0.29 eV, 50% of their mean size (0.11 eV without RPBE)", "signs": "agree"}, "rates": {"about": "By transition-state theory, at kT/h over the highest in free energy of the top and the two sides, with no tunnelling, diffusion or count of equivalent paths. Where two fragments meet, a constant is per site, and is to be multiplied by both coverages. The adsorbate's atoms vibrate harmonically on a rigid slab, with imaginary modes and those under 50 cm⁻¹ raised to that, which understates the entropy of what is loosely bound.", "°C": [200, 300, 400], "forward": {"rev-vdW-DF2_zero_point_change_to_the_top_eV": -0.03, "rev-vdW-DF2_prefactor_over_the_top_at_300_°C_per_s": "1.9e+13", "log10_rate_constant_per_s": {"rev-vdW-DF2": [-0.8, 1.7, 3.5], "r²SCAN+rVV10": [-0.4, 2.0, 3.7], "optB88-vdW": [-0.7, 1.8, 3.5], "RPBE": [1.4, 3.5, 5.0], "range": [2.2, 1.8, 1.5], "range_without_RPBE": [0.4, 0.3, 0.2]}}, "backward": {"rev-vdW-DF2_zero_point_change_to_the_top_eV": -0.01, "rev-vdW-DF2_prefactor_over_the_top_at_300_°C_per_s": "2.9e+12", "log10_rate_constant_per_s": {"rev-vdW-DF2": [5.1, 6.4, 7.3], "r²SCAN+rVV10": [4.8, 6.2, 7.1], "optB88-vdW": [5.7, 6.9, 7.8], "RPBE": [4.7, 6.1, 7.0], "range": [1.0, 0.8, 0.8], "range_without_RPBE": [0.9, 0.7, 0.7]}}, "from_the_gas": {"about": "Of an ideal gas that is trapped at every collision, and then either leaves or takes this step, on 15 sites a nm².", "collisions_per_site_and_s_at_10_Pa": [6500.0, 5900.0, 5400.0], "log10_chance_per_collision": {"rev-vdW-DF2": [0.0, 0.0, -0.1], "r²SCAN+rVV10": [0.0, 0.0, 0.0], "optB88-vdW": [0.0, 0.0, -0.3], "RPBE": [-19.8, -17.6, -16.0], "range": [19.8, 17.6, 16.0], "range_without_RPBE": [0.0, 0.0, 0.3]}}}, "in_rev-vdW-DF2": {"apart": {"Al(acac)(CH3)2*": "Al to 2 Al and 2 Ru; C to 1 Ru (×4); O to 2 Al and 1 Ru; O to 1 Al", "Al(CH3)2*": "Al to 2 Al and 2 Ru; C to 1 Ru", "acac*": "C to 1 Ru (×3); O to 1 Al; O to 1 Al and 1 Ru"}, "along_the_path": {"before": {"eV_against_the_top_on_the_structures_mesh": -1.33, "parting_Al1–O23_Å": 1.87, "bonded": "Al to 2 Al and 2 Ru; C to 1 Ru (×4); O to 2 Al and 1 Ru; O to 1 Al"}, "top": {"eV_against_the_top_on_the_structures_mesh": 0.0, "parting_Al1–O23_Å": 3.64, "bonded": "Al to 2 Al and 1 Ru; C to 1 Ru (×3); O to 1 Al and 1 Ru; O to 1 Al"}, "after": {"eV_against_the_top_on_the_structures_mesh": -0.17, "parting_Al1–O23_Å": 4.64, "bonded": "Al to 2 Al and 2 Ru; C to 1 Ru (×4); O to 1 Al and 1 Ru (×2)"}}, "at_the_top": {"bonds_to_the_slab_Å": {"Al1–Ru(s)": [2.46], "Al1–Al(s)": [2.61, 3.11], "C14–Ru(s)": [2.13], "O15–Al(s)": [1.93], "O15–Ru(s)": [2.18], "C16–Ru(s)": [2.14], "C18–Ru(s)": [2.31], "O23–Al(s)": [1.85]}, "own_bonds_Å": {"Al1–C2": 1.96, "Al1–C6": 2.01, "C10–C14": 1.51, "C14–O15": 1.39, "C14–C16": 1.49, "C16–C18": 1.44, "C18–C19": 1.51, "C18–O23": 1.4}, "bader_charge_e": -1.13, "bader_charges_e": {"Al1": 1.89, "C2": -0.73, "C6": -0.68, "C10": 0.03, "C14": 0.4, "O15": -1.22, "C16": -0.13, "C18": 0.35, "C19": 0.02, "O23": -1.25}, "work_function_eV": {"clean": 4.91, "with_it": 4.38}, "d_band_centre_of_the_bonded_atoms_when_clean_eV": -0.83, "largest_move_of_a_slab_atom_Å": 0.25, "wavenumbers_cm-1": "54i 23 70 92 104 113 124 138 169 175 184 201 216 226 233 256 264 274 314 343 390 440 461 491 525 536 568 587 616 650 654 686 772 810 838 927 985 1002 1010 1101 1132 1136 1171 1177 1219 1337 1349 1354 1359 1375 1388 1398 1405 1420 1426 1434 2901 2908 2913 2928 2951 2966 2970 2997 3000 3006 3019 3023 3054", "structure_Å": "Al1 0.00 0.00 2.14; C2 -0.33 1.25 3.61; H3 -1.40 1.25 3.86; H4 -0.05 2.28 3.33; H5 0.23 0.96 4.51; C6 0.29 -1.92 2.67; H7 1.16 -1.74 3.32; H8 0.53 -2.84 2.12; H9 -0.61 -2.13 3.26; C10 2.66 -4.68 3.17; H11 3.24 -5.00 4.05; H12 2.20 -3.71 3.39; H13 1.87 -5.42 2.98; C14 3.60 -4.57 1.99; O15 4.06 -5.81 1.55; C16 4.68 -3.54 2.06; H17 5.53 -3.85 2.69; C18 4.48 -2.12 1.97; C19 5.24 -1.22 2.91; H20 6.27 -1.57 3.06; H21 4.71 -1.21 3.88; H22 5.27 -0.17 2.55; O23 3.22 -1.62 1.64; Al(s) 0.39 1.15 -0.18; Al(s) -2.16 -0.61 -0.02; Ru(s) 0.21 -1.43 0.15; Ru(s) 2.80 -4.88 0.04; Al(s) 5.31 -5.79 0.09; Ru(s) 5.35 -3.12 0.07; Al(s) 2.68 -2.35 0.03"}}, "notes": ["Whatever has over nine atoms other than H is in a wider cell than the rest. Each energy is taken against its own cell's clean slab.", "No barrier was sought between the gas and its adsorbed state."], "run_times": ["a search for a fragment's poses with the learned potential PET-MAD (135 atoms): 1,121 s on 16 vCPUs (AMD EPYC).", "a search for a step's saddles with the learned potential PET-MAD, 2 runs (135 atoms): 1,278 to 8,980 s each on 16 vCPUs (Intel Xeon).", "rev-vdW-DF2 search for a saddle and its ends in our DFT code, with the learned potential PET-MAD choosing the steps, 2 runs (135 atoms): 4,109 to 20,788 s each on 16 vCPUs (AMD EPYC, Intel Xeon).", "rev-vdW-DF2 relaxation of a slab in our DFT code (112 atoms): 59 s on 16 vCPUs (Intel Xeon).", "rev-vdW-DF2 single point on a slab in our DFT code, with a search for lower electronic states, 3 runs (112 to 135 atoms): 43 to 1,091 s each on 16 vCPUs (AMD EPYC, Intel Xeon).", "r²SCAN+rVV10 single point on a slab in our DFT code, with a search for lower electronic states, 2 runs (112 to 135 atoms): 177 to 432 s each on 16 vCPUs (AMD EPYC, Intel Xeon).", "optB88-vdW single point on a slab in our DFT code, with a search for lower electronic states, 2 runs (112 to 135 atoms): 191 to 302 s each on 16 vCPUs (Intel Xeon).", "RPBE single point on a slab in our DFT code, with a search for lower electronic states, 2 runs (112 to 135 atoms): 69 to 114 s each on 16 vCPUs (AMD EPYC, Intel Xeon).", "searches for saddles and their ends with a learned potential, and not DFT (135 atoms): 37 s on one shared H100.", "rev-vdW-DF2 force constants of an adsorbate by finite differences in our DFT code, 4 runs (135 atoms): 853 to 2,031 s each on 16 vCPUs (AMD EPYC, Intel Xeon)."]}